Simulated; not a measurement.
{"formula": "MgMnSi2O6", "space_group": "C2/c", "property": "effective masses", "method": {"name": "r²SCAN+U without spin–orbit coupling or phonons, as the bare bands' conductivity masses, averaged over each edge's carriers at 300 K", "program": "The DFT code and BoltzTraP2 26.3.1"}, "notes": ["A carrier's mass is the harmonic mean over directions.", "The distance to the next band is the least at one k-point, among the states within 0.1 eV of the edge.", "The moments are held in their order, which a real crystal may have lost at 300 K. Another order, even of nearly the same energy, can halve or double a heavy mass.", "These masses can depend strongly on the U, and with the same U two codes differed by a quarter in one of our tests. Real carriers in such a crystal may hop as small polarons, which are left out.", "Coordinates of k are in the reciprocal axes of the conventional cell.", "The remaining notes are on the crystal's structure and ground state.", "In our tests on oxides of divalent Mn or Ni, the gap in r²SCAN with a U was mostly too narrow, by up to 1.8 eV.", "r²SCAN+U can choose the wrong magnetic order, or give one to a crystal that really has none."], "caution": "Some of these results are doubtful; see the notes after them.", "values": {"electron_mass_mₑ": 0.45, "electron_masses_by_direction_mₑ": {"normal to the ab plane": 0.43, "along b": 0.45, "along a": 0.46}, "electron_density_of_states_mass_mₑ": 0.44, "effective_density_of_conduction_states_at_300_K_per_cm3": 7.3e+18, "conduction_bottom_at": "Γ", "distance_to_the_next_conduction_band_of_its_spin_eV": 1.56, "hole_mass_mₑ": 14, "hole_masses_by_direction_mₑ": {"at 4° from a": 10, "along b": 14, "at 4° from the normal to the ab plane": 24}, "hole_density_of_states_mass_mₑ": 18, "effective_density_of_valence_states_at_300_K_per_cm3": 1.9e+21, "valence_top_at": "zone-boundary point k = (1, 0, 0)", "distance_to_the_next_valence_band_of_its_spin_eV": 0.03}, "structure": {"cell": {"a": 10.208, "b": 8.99, "c": 5.394, "beta": 112.45}, "sites": [["Mg", "4e", 0, 0.2588, 0.25], ["Mn", "4e", 0, 0.8977, 0.25], ["Si", "8f", 0.2065, 0.4125, 0.6916], ["O", "8f", 0.1193, 0.2608, 0.6426], ["O", "8f", 0.1225, 0.0979, 0.1764], ["O", "8f", 0.1542, 0.5261, 0.8768]], "relaxed_in": "r²SCAN+U (U = 1.7 eV on Mn)", "starting_structure": "a calculated one from the Materials Project"}, "ground_state": {"method": "r²SCAN+U", "program": "dft", "energy_above_hull_meV_per_atom": 33, "magnetic_order": "antiferromagnetic"}, "notes_on_the_results": {"notes": ["The remaining notes are on the crystal's structure and ground state.", "The crystal lies 33 meV per atom above another structure of this formula, one from the Materials Project in space group Pbca."], "on_the_method": {"known_error": "We have no test on magnets or on bands as narrow as its holes', whose masses depend strongly on the functional and the U, and whose real carriers often hop as small polarons."}}, "run_times": {"this_property": ["r²SCAN+U single point with band energies, 6 runs (20 atoms, 175 k-points, spin-polarised): from 24 s (bands at 1 k-point) to 74 s (bands at 78 k-points) on 16 vCPUs (AMD EPYC), summing to 5.1 min.", "BoltzTraP2, band interpolation and Boltzmann transport (20 atoms, 6 bands, 459 irreducible k-points): 6 s on 4 vCPUs (Intel Xeon).", "Together these used 82 vCPU-minutes."]}}